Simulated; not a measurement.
{"formula": "HfZrCSe", "space_group": "P-6m2", "property": "Bader charges", "method": {"name": "r²SCAN, with Bader's analysis of the density", "program": "our DFT code", "known_error": "In our tests on over 100 crystals, our DFT code's and VASP's mean charges of an element differed by 0.01 e in the median, and by about 0.3 e at most, in perchlorates, where our DFT code's match a calculation with all the electrons."}, "notes": ["A Bader charge is not an oxidation state: in a salt it's usually smaller, and in an alloy it also counts how the atoms share the space.", "Our own script averages the atoms' charges, and gives any maximum of the density on a bond between two like atoms of a non-metal or metalloid to those atoms.", "Electrons between the atoms, as in an electride, count as an atom's unless the density has a maximum there.", "The values leave out spin–orbit coupling."], "values": {"mean_charges_e": {"Hf": 1.83, "Zr": 1.74, "C": -2.26, "Se": -1.31}, "mean_basin_volumes_Å3": {"Hf": 12.7, "Zr": 13.1, "C": 15.1, "Se": 23.7}}, "structure": {"cell": {"a": 3.458, "c": 12.497}, "sites": [["Hf", "2g", 0, 0, 0.3459], ["Zr", "2h", "1/3", "2/3", 0.1557], ["C", "2i", "2/3", "1/3", 0.2553], ["Se", "1a", 0, 0, 0], ["Se", "1d", "1/3", "2/3", 0.5]], "relaxed_in": "r²SCAN", "starting_structure": "a calculated one from the Open Quantum Materials Database"}, "ground_state": {"method": "r²SCAN", "program": "our DFT code", "energy_above_hull_meV_per_atom": 0, "magnetic_order": "none"}, "run_times": {"this_property": ["Our DFT code, r²SCAN single point with Bader charges (8 atoms, 784 k-points): 30 s on 4 vCPUs (AMD EPYC)."]}}